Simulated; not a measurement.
{"formula": "LaCuAs", "space_group": "P6_3/mmc", "property": "plasma frequency and Fermi velocity", "method": {"name": "r²SCAN", "program": "The DFT code and BoltzTraP2 26.3.1", "known_error": "In our tests on 28 metals, its plasma frequencies missed the measured ones by 13% in the median and were mostly too high, most of all in the magnets Fe and FeSn, at 1.7 and 2.6 times the measured."}, "notes": ["BoltzTraP2 interpolated the bands from 150 irreducible k-points. The sums over the Fermi surface are at 300 K, without spin–orbit coupling. The plasma frequency is Drude's, unscreened. All electrons are taken to have one mean free path λ, which isn't calculated. Correlations that make electrons heavier are left out."], "values": {"plasma_frequency_eV": 3.19, "rms_fermi_velocity_1e5_m_per_s": 3.27, "resistivity_times_mean_free_path_1e-16_ohm_m2": 17.1, "lowest_plasma_frequency_eV": 2.63, "highest_plasma_frequency_eV": 3.43, "resistivity_times_mean_free_path_along_best_axis_1e-16_ohm_m2": 15.3, "resistivity_times_mean_free_path_along_worst_axis_1e-16_ohm_m2": 22.5}, "structure": {"cell": {"a": 4.15, "c": 8.643}, "sites": [["La", "2a", 0, 0, 0], ["Cu", "2c", "1/3", "2/3", 0.25], ["As", "2d", "1/3", "2/3", 0.75]], "relaxed_in": "r²SCAN", "starting_structure": "a calculated one from the Alexandria database"}, "ground_state": {"method": "r²SCAN", "program": "dft", "energy_above_hull_meV_per_atom": 162, "magnetic_order": "none"}, "notes_on_the_results": {"notes": ["The plasma frequency is 3.43 eV in the ab plane and 2.63 along c, with a root mean square of 3.19. On their own k-mesh, these sums have 0.78 states per eV and atom at the Fermi level.", "The resistivity times λ is 15.3 × 10⁻¹⁶ Ω m² in the ab plane and 22.5 along c, with a harmonic mean of 17.1."]}, "run_times": {"this_property": ["r²SCAN single point with band energies, 2 runs (6 atoms, 500 k-points): 13 s (bands at 64 k-points) and 22 s (bands at 150 k-points) on 4 vCPUs (Intel Xeon).", "r²SCAN single point with band energies (6 atoms, 500 k-points, bands at 320 k-points): 13 s on 16 vCPUs (Intel Xeon).", "BoltzTraP2, band interpolation and Boltzmann transport, 2 runs (6 atoms, 4 bands): 4 s (64 irreducible k-points) and 4 s (150 irreducible k-points) on 4 vCPUs (AMD EPYC).", "Together these used 6.3 vCPU-minutes."]}}